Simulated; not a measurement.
{"formula": "As2TeSe2", "space_group": "R-3m", "property": "electronic permittivity and Born charges", "method": {"name": "HSE06 perturbation theory, with the ions held, on the structure from r²SCAN+rVV10", "program": "dft", "known_error": "In our tests of HSE06 on 19 crystals without moments, the electronic permittivity was typically 2% from the measured one, and at worst 35% too low."}, "notes": ["The indices and the reflectance, at normal incidence, hold well below the gap and above the vibrations, and the polarisability is by Clausius and Mossotti's relation. A single permittivity is a mean over directions, and the single index and the reflectance follow from the mean electronic permittivity. The principal indices are listed lowest first, and the birefringence is their spread.", "Tensors have x along a and y in the plane of a and b, and a Born tensor is that of the atom at its site's listed position, with a row for each direction of the field.", "The values leave out spin–orbit coupling."], "caution": "Some of these results are doubtful; see the notes after them.", "values": {"electronic_permittivity": 34.2, "refractive_index": 5.85, "principal_refractive_indices": [4.378, 6.462, 6.462], "birefringence": 2.084, "reflectance_below_the_gap": 0.501, "electronic_polarisability_Å3_per_formula_unit": 27.0, "electronic_permittivity_tensor": [[41.8, 0, 0], [0, 41.8, 0], [0, 0, 19.2]], "born_charges_e": [{"site": "As", "mean": 8.0, "tensor": [[10.66, 0, 0], [0, 10.66, 0], [0, 0, 2.67]]}, {"site": "Te", "mean": -5.59, "tensor": [[-6.42, 0, 0], [0, -6.42, 0], [0, 0, -3.92]]}, {"site": "Se", "mean": -5.2, "tensor": [[-7.45, 0, 0], [0, -7.45, 0], [0, 0, -0.71]]}]}, "structure": {"cell": {"a": 3.872, "c": 28.462}, "sites": [["As", "6c", 0, 0, 0.4009], ["Te", "3a", 0, 0, 0], ["Se", "6c", 0, 0, 0.2161]], "relaxed_in": "r²SCAN+rVV10", "starting_structure": "a calculated one from the Alexandria database"}, "ground_state": {"method": "r²SCAN+rVV10", "program": "dft", "energy_above_hull_meV_per_atom": 72, "magnetic_order": "none"}, "notes_on_the_results": {"notes": ["Those differ slightly, which adds to the error of any difference between the runs, and can by itself fail a check.", "The field's first k-mesh was too coarse, so HSE06's response is from a finer one.", "Where the gap without exact exchange is narrow or closed, as it is here, HSE06's electronic permittivity can be far off.", "The structure's stability wasn't tested in HSE06. In r²SCAN+rVV10 a vibration at Γ is imaginary, at 82i cm⁻¹.", "The remaining notes are on the crystal's structure and ground state.", "Another structure of this formula, one built by analogy with a form of Sb₂TeSe₂, in space group R3m, lies 51 meV per atom below the crystal.", "In r²SCAN+rVV10, a gap as narrow as this crystal's is often half the real one, or less."]}, "run_times": {"this_property": ["HSE06 single point (5 atoms, 100 k-points): 15 s on 16 vCPUs (Intel Xeon).", "HSE06 DFPT permittivity and Born charges with their ground state (5 atoms, 100 k-points): 22 min on 16 vCPUs (Intel Xeon).", "HSE06 DFPT permittivity and Born charges with their ground state (5 atoms, 432 k-points, further k-points of its own for the field's response): 9.5 min on 32 vCPUs (Intel Xeon).", "Together these used 11 vCPU-hours."]}}